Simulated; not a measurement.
{"material": "YGa₂ on 6H-SiC(0001)", "family": "contacts to silicon carbide", "design": {"semiconductor": "6H-SiC", "face": "(0001)", "contact": "YGa2"}, "name": "YGa₂ on 6H-SiC(0001)", "semiconductor": "6H-SiC", "semiconductor_face": "(0001)", "contact": "YGa2", "contact_structure": "relaxed from COD 1523117", "contact_space_group": "P6/mmm", "spin": "none, so any magnetic order is left out", "terminating_element": null, "segregated_element": null, "method": "Periodic cells of alternating semiconductor and contact, each with two interfaces and its own orientation of the contact, which takes the strain. The learned potential PET-MAD chose each cell's endings and arrangement. Our DFT code then relaxed all but the semiconductor's middle in r²SCAN (PAW, 480 eV). A barrier joins r²SCAN's Fermi level to the bulk's HSE06 band edges through the electrostatic potential in that middle, with spin–orbit coupling in the valence edge. It is the named face's, and the interface energy is the mean of that face's and the opposite one's. The interface energy is against the bulk semiconductor and the strained contact, whose strain energy is the learned potential's, at the chemical potentials given, which are in the middle of any range that is left free, and against the pure element for any added atoms. That with no reservoir has each cell at the potentials that favour it least, of those that the two crystals allow. A relaxation has settled once its forces are under 0.12 eV/Å and the next step promises under 0.03 eV, or once they are under 0.35 eV/Å and two steps have gained under 0.03 eV.", "check_against_measurements": {"summary": "This method failed its comparison with measurements on such contacts. Against 8 published barriers of cleanly laid or reacted contacts on bare 6H-SiC, it was 0.39 eV off (root mean square), and 0.18 eV too high on average. Seven more, on oxygen-covered 3C-SiC, were 0.71 eV too low. Over all 15, the difference between two contacts was 0.51 eV off, which is worse than the 0.41 eV of predicting none, and had the right sign in only 12 of 23 pairs that differ by 0.2 eV or more. Most compounds, and interface energies, are unchecked. The calculated gaps are 0.11 to 0.14 eV under the measured ones in Hara's thesis (Kyoto University). So these values are this method's, and aren't known to be a real contact's.", "properties": {}}, "notes": ["on this polar face the barrier is rough, as the potential's slope in the semiconductor's middle is followed in a straight line to the face", "every interface is clean and at 0 K; the search lets the outer 3 to 4 Å of each crystal mix, which for a reactive metal can take up most or all of the contact, as that may be only 11 Å thick", "the search is short and can miss the lowest arrangement, and the barriers have no image lowering or band bending", "the k-mesh is shifted to leave out the zone's centre, so states at a band's very edge aren't sampled; a negative barrier means that the Fermi level lies in the band, and its size is rough", "VASP supplied the band edges' small steps from the k-mesh to the true extrema, and the spin–orbit shift", "the search could add or remove outer atoms, so the element that meets the contact needn't be the one that usually ends this face"], "electron_barrier_eV": 1.08, "hole_barrier_eV": 1.83, "hse06_band_gap_eV": 2.91, "interface_energy_J_per_m2": 1.71, "interface_energy_with_no_reservoir_J_per_m2": 2.16, "values_are": "means over the cells", "cells_without_a_result": 0, "barrier_standard_error_eV": 0.16, "barrier_standard_error_is": "from the 0.27 eV by which such a contact's cells usually scatter", "chemical_potentials_against_the_elements_eV": {"Si": -0.36, "C": -0.36, "Y": -1.18, "Ga": -0.59}, "cells": [{"contact_face": "(0001)", "contact_strains_percent": [-2.5, -2.5], "area_angstrom2": 57.4, "formula": "C63Ga25Si63Y16", "electron_barrier_eV": 1.01, "hole_barrier_eV": 1.9, "interface_energy_J_per_m2": 1.55, "rough_electron_barrier_at_the_opposite_face_eV": 1.67, "k_mesh": [4, 4, 1], "largest_force_eV_per_angstrom": 0.138, "relaxation_settled": true, "thickest_mixed_layer_angstrom": 0.0, "contact_atoms": 41, "contact_atoms_over_3.6_angstrom_from_the_semiconductors": 32, "structure_from_the_learned_potential": {"lattice_angstrom": [[-1.538, 7.993, 0.0], [-6.153, -5.329, 0.0], [1.547, -0.878, 38.151]], "species": ["Ga", "Ga", "Ga", "Ga", "Ga", "Ga", "Ga", "Ga", "Y", "Y", "Y", "Y", "C", "C", "C", "C", "C", "C", "C", "Si", "Si", "Si", "Si", "Si", "Si", "Si", "C", "C", "C", "C", "C", "C", "C", "Si", "Si", "Si", "Si", "Si", "Si", "Si", "C", "C", "C", "C", "C", "C", "C", "Si", "Si", "Si", "Si", "Si", "Si", "Si", "C", "C", "C", "C", "C", "C", "C", "Si", "Si", "Si", "Si", "Si", "Si", "Si", "C", "C", "C", "C", "C", "C", "C", "Si", "Si", "Si", "Si", "Si", "Si", "Si", "C", "C", "C", "C", "C", "C", "C", "Si", "Si", "Si", "Si", "Si", "Si", "Si", "C", "C", "C", "C", "C", "C", "C", "Si", "Si", "Si", "Si", "Si", "Si", "Si", "C", "C", "C", "C", "C", "C", "C", "Si", "Si", "Si", "Si", "Si", "Si", "Si", "C", "C", "C", "C", "C", "C", "C", "Si", "Si", "Si", "Si", "Si", "Si", "Si", "Ga", "Y", "Y", "Y", "Y", "Ga", "Ga", "Ga", "Ga", "Ga", "Ga", "Ga", "Ga", "Y", "Y", "Y", "Y", "Ga", "Ga", "Ga", "Ga", "Ga", "Ga", "Ga", "Ga", "Y", "Y", "Y", "Y"], "cartesian_positions_angstrom": [[-1.545, 0.886, -14.734], [-4.568, -1.704, -14.666], [-5.481, 2.224, -14.668], [-2.273, 4.801, -14.663], [-3.168, 2.594, -14.408], [-2.21, -1.375, -14.411], [-5.407, -3.892, -14.409], [-6.157, -0.005, -14.187], [-4.621, 4.442, -12.408], [-3.598, 0.152, -12.283], [-7.576, 2.146, -12.278], [-1.155, 3.033, -12.278], [-1.54, 0.887, -10.543], [-3.119, -1.79, -10.442], [-3.069, 3.593, -10.441], [-6.124, 3.523, -10.44], [-1.528, 6.234, -10.33], [-6.175, -1.775, -10.332], [-4.608, 0.868, -10.333], [-3.077, 1.811, -9.818], [-6.124, -3.572, -9.818], [-1.574, -0.907, -9.816], [-6.108, 1.76, -9.754], [-1.551, 4.489, -9.754], [-4.652, -0.923, -9.754], [-4.617, 4.439, -9.715], [-3.063, 1.782, -7.894], [-1.553, -0.878, -7.894], [-6.158, -3.569, -7.894], [-6.149, 1.78, -7.848], [-1.546, 4.443, -7.848], [-4.616, -0.896, -7.848], [-4.616, 4.44, -7.842], [-3.08, 0.005, -7.253], [-1.544, 7.988, -7.253], [-1.533, 2.662, -7.253], [-3.075, 5.342, -7.238], [-4.63, -2.67, -7.238], [-4.606, 2.654, -7.238], [-6.155, -0.001, -7.233], [-4.62, -2.669, -5.341], [-6.155, -0.0, -5.337], [-3.078, 0.003, -5.348], [-4.611, 2.663, -5.341], [-0.004, -0.001, -5.348], [-1.537, 2.662, -5.348], [-3.08, 5.334, -5.341], [-6.157, -3.556, -4.724], [-1.54, 4.44, -4.725], [-4.615, -0.888, -4.725], [-6.155, 1.777, -4.725], [-1.541, -0.885, -4.724], [-3.074, 1.775, -4.723], [-4.616, 4.44, -4.724], [-6.153, -3.553, -2.831], [-1.538, 4.441, -2.831], [-4.615, -0.888, -2.831], [-6.153, 1.776, -2.831], [-1.538, -0.888, -2.831], [-3.077, 1.776, -2.831], [-4.615, 4.441, -2.831], [-1.538, 0.888, -2.204], [-3.077, 3.553, -2.204], [-6.153, -1.776, -2.204], [-1.538, 6.217, -2.204], [-3.077, -1.776, -2.204], [-4.615, 0.888, -2.204], [-6.153, 3.553, -2.204], [-1.538, 0.888, -0.317], [-3.077, 3.553, -0.317], [-6.153, -1.776, -0.317], [-1.538, 6.217, -0.317], [-3.077, -1.776, -0.317], [-4.615, 0.888, -0.317], [-6.153, 3.553, -0.317], [-4.615, -2.664, 0.314], [-6.153, 0.0, 0.314], [-3.077, 0.0, 0.314], [-4.615, 2.664, 0.314], [0.0, 0.0, 0.314], [-1.538, 2.664, 0.314], [-3.077, 5.329, 0.314], [-4.615, -2.664, 2.206], [-6.153, 0.0, 2.206], [-3.077, 0.0, 2.206], [-4.615, 2.664, 2.206], [0.0, 0.0, 2.206], [-1.538, 2.664, 2.206], [-3.077, 5.329, 2.206], [-1.538, 0.888, 2.831], [-3.077, 3.553, 2.831], [-6.153, -1.776, 2.831], [-1.538, 6.217, 2.831], [-3.077, -1.776, 2.831], [-4.615, 0.888, 2.831], [-6.153, 3.553, 2.831], [-1.538, 0.89, 4.723], [-3.076, 3.554, 4.732], [-6.152, -1.767, 4.723], [-1.54, 6.218, 4.723], [-3.085, -1.778, 4.722], [-4.608, 0.884, 4.723], [-6.152, 3.552, 4.724], [-6.151, -3.54, 5.336], [-1.537, 4.444, 5.353], [-4.616, -0.887, 5.359], [-6.145, 1.769, 5.337], [-1.55, -0.892, 5.336], [-3.075, 1.775, 5.353], [-4.618, 4.441, 5.353], [-6.139, 1.765, 7.225], [-1.557, -0.894, 7.224], [-6.15, -3.532, 7.224], [-3.076, 1.773, 7.253], [-1.534, 4.444, 7.253], [-4.618, 4.444, 7.253], [-4.615, -0.888, 7.273], [-7.692, 2.666, 7.755], [-4.609, 2.671, 7.871], [-1.546, 2.669, 7.871], [-3.075, 5.322, 7.871], [-3.081, 0.004, 7.893], [-4.61, -2.661, 7.894], [-6.153, -0.004, 7.894], [-1.542, 7.994, 9.592], [-4.607, 2.683, 9.775], [-3.067, 5.312, 9.776], [-1.56, 2.666, 9.777], [-3.08, -0.002, 9.836], [-4.619, -2.663, 9.837], [-6.152, 0.002, 9.837], [-6.172, 1.819, 10.285], [-1.496, -0.894, 10.286], [-6.184, -3.588, 10.287], [-3.094, 1.787, 10.501], [-4.598, 4.449, 10.501], [-1.542, 4.424, 10.503], [-4.616, -0.888, 10.53], [-7.689, 2.664, 12.09], [-6.116, 0.53, 13.025], [-5.093, -2.897, 13.029], [-2.634, -0.294, 13.031], [-3.075, 3.556, 13.14], [-7.686, 2.668, 14.796], [-3.926, 1.373, 15.108], [-0.757, 3.912, 15.11], [-4.541, 5.387, 15.112], [-1.582, 1.714, 15.302], [-2.226, 5.768, 15.304], [-5.414, 3.186, 15.31], [-4.612, -0.883, 15.383], [-6.156, 0.926, 17.285], [-3.073, 3.556, 17.299], [-5.409, -3.123, 17.285], [-2.274, -0.451, 17.285], [-5.379, 3.114, 19.594], [-3.844, 1.336, 19.225], [-2.305, 5.779, 19.592], [-6.918, -1.326, 19.228], [-4.612, -0.883, 19.584], [-4.613, 5.336, 19.227], [-1.536, 1.783, 19.593], [-7.688, 2.671, 19.217], [-6.154, 0.871, 21.525], [-3.073, 3.56, 21.537], [-5.357, -3.092, 21.526], [-2.326, -0.42, 21.525]]}, "structure_relaxed_in_r2scan": {"lattice_angstrom": [[-1.538, 7.993, 0.0], [-6.153, -5.329, 0.0], [1.545, -0.89, 37.979]], "species": ["Ga", "Ga", "Ga", "Ga", "Ga", "Ga", "Ga", "Ga", "Y", "Y", "Y", "Y", "C", "C", "C", "C", "C", "C", "C", "Si", "Si", "Si", "Si", "Si", "Si", "Si", "C", "C", "C", "C", "C", "C", "C", "Si", "Si", "Si", "Si", "Si", "Si", "Si", "C", "C", "C", "C", "C", "C", "C", "Si", "Si", "Si", "Si", "Si", "Si", "Si", "C", "C", "C", "C", "C", "C", "C", "Si", "Si", "Si", "Si", "Si", "Si", "Si", "C", "C", "C", "C", "C", "C", "C", "Si", "Si", "Si", "Si", "Si", "Si", "Si", "C", "C", "C", "C", "C", "C", "C", "Si", "Si", "Si", "Si", "Si", "Si", "Si", "C", "C", "C", "C", "C", "C", "C", "Si", "Si", "Si", "Si", "Si", "Si", "Si", "C", "C", "C", "C", "C", "C", "C", "Si", "Si", "Si", "Si", "Si", "Si", "Si", "C", "C", "C", "C", "C", "C", "C", "Si", "Si", "Si", "Si", "Si", "Si", "Si", "Ga", "Y", "Y", "Y", "Y", "Ga", "Ga", "Ga", "Ga", "Ga", "Ga", "Ga", "Ga", "Y", "Y", "Y", "Y", "Ga", "Ga", "Ga", "Ga", "Ga", "Ga", "Ga", "Ga", "Y", "Y", "Y", "Y"], "cartesian_positions_angstrom": [[-1.54, 0.879, -14.561], [-4.63, -1.766, -14.445], [-5.389, 2.208, -14.464], [-2.294, 4.879, -14.455], [-3.092, 2.655, -14.6], [-2.293, -1.353, -14.596], [-5.382, -3.971, -14.61], [-6.156, 0.004, -14.421], [-4.625, 4.436, -12.386], [-3.533, 0.099, -12.197], [-7.539, 2.204, -12.207], [-1.22, 3.003, -12.192], [-1.538, 0.888, -10.557], [-3.107, -1.79, -10.46], [-3.074, 3.584, -10.459], [-6.127, 3.535, -10.46], [-1.526, 6.225, -10.329], [-6.164, -1.769, -10.329], [-4.616, 0.875, -10.331], [-3.087, 1.812, -9.805], [-6.116, -3.564, -9.805], [-1.565, -0.916, -9.808], [-6.107, 1.764, -9.747], [-1.55, 4.488, -9.747], [-4.648, -0.92, -9.746], [-4.613, 4.441, -9.72], [-3.06, 1.78, -7.888], [-1.548, -0.877, -7.89], [-6.157, -3.566, -7.888], [-6.15, 1.781, -7.851], [-1.544, 4.443, -7.852], [-4.611, -0.894, -7.85], [-4.615, 4.44, -7.856], [-3.076, 0.004, -7.247], [-1.542, 7.991, -7.247], [-1.533, 2.664, -7.246], [-3.074, 5.339, -7.238], [-4.624, -2.668, -7.237], [-4.607, 2.657, -7.238], [-6.152, -0.0, -7.233], [-4.618, -2.669, -5.341], [-6.152, 0.0, -5.338], [-3.077, 0.004, -5.344], [-4.609, 2.664, -5.341], [-0.002, -0.003, -5.344], [-1.534, 2.664, -5.344], [-3.078, 5.334, -5.342], [-6.154, -3.556, -4.72], [-1.537, 4.442, -4.723], [-4.615, -0.888, -4.723], [-6.152, 1.776, -4.723], [-1.54, -0.886, -4.721], [-3.072, 1.777, -4.72], [-4.615, 4.441, -4.722], [-6.153, -3.553, -2.831], [-1.538, 4.441, -2.831], [-4.615, -0.888, -2.831], [-6.153, 1.776, -2.831], [-1.538, -0.888, -2.831], [-3.077, 1.776, -2.831], [-4.615, 4.441, -2.831], [-1.538, 0.888, -2.204], [-3.077, 3.553, -2.204], [-6.153, -1.776, -2.204], [-1.538, 6.217, -2.204], [-3.077, -1.776, -2.204], [-4.615, 0.888, -2.204], [-6.153, 3.553, -2.204], [-1.538, 0.888, -0.317], [-3.077, 3.553, -0.317], [-6.153, -1.776, -0.317], [-1.538, 6.217, -0.317], [-3.077, -1.776, -0.317], [-4.615, 0.888, -0.317], [-6.153, 3.553, -0.317], [-4.615, -2.664, 0.314], [-6.153, 0.0, 0.314], [-3.077, 0.0, 0.314], [-4.615, 2.664, 0.314], [0.0, 0.0, 0.314], [-1.538, 2.664, 0.314], [-3.077, 5.329, 0.314], [-4.615, -2.664, 2.206], [-6.153, 0.0, 2.206], [-3.077, 0.0, 2.206], [-4.615, 2.664, 2.206], [0.0, 0.0, 2.206], [-1.538, 2.664, 2.206], [-3.077, 5.329, 2.206], [-1.538, 0.888, 2.831], [-3.077, 3.553, 2.831], [-6.153, -1.776, 2.831], [-1.538, 6.217, 2.831], [-3.077, -1.776, 2.831], [-4.615, 0.888, 2.831], [-6.153, 3.553, 2.831], [-1.538, 0.886, 4.721], [-3.077, 3.552, 4.73], [-6.154, -1.766, 4.719], [-1.538, 6.217, 4.721], [-3.086, -1.782, 4.72], [-4.605, 0.883, 4.72], [-6.155, 3.552, 4.722], [-6.153, -3.539, 5.333], [-1.539, 4.444, 5.355], [-4.616, -0.889, 5.356], [-6.142, 1.769, 5.333], [-1.55, -0.895, 5.333], [-3.073, 1.774, 5.354], [-4.619, 4.44, 5.354], [-6.14, 1.767, 7.215], [-1.552, -0.894, 7.214], [-6.152, -3.537, 7.215], [-3.078, 1.771, 7.249], [-1.536, 4.443, 7.25], [-4.621, 4.444, 7.251], [-4.616, -0.889, 7.266], [-7.691, 2.664, 7.757], [-4.609, 2.67, 7.876], [-1.546, 2.666, 7.875], [-3.076, 5.322, 7.874], [-3.078, -0.001, 7.889], [-4.617, -2.665, 7.894], [-6.154, -0.001, 7.892], [-1.535, 7.993, 9.588], [-4.607, 2.678, 9.771], [-3.064, 5.315, 9.767], [-1.553, 2.659, 9.77], [-3.067, -0.012, 9.823], [-4.626, -2.669, 9.833], [-6.146, 0.007, 9.828], [-6.163, 1.829, 10.296], [-1.482, -0.905, 10.293], [-6.195, -3.595, 10.3], [-3.087, 1.777, 10.514], [-4.597, 4.448, 10.511], [-1.537, 4.425, 10.515], [-4.612, -0.89, 10.505], [-7.686, 2.647, 12.111], [-6.117, 0.459, 12.956], [-5.048, -2.886, 12.962], [-2.662, -0.275, 12.956], [-3.075, 3.53, 13.056], [-7.687, 2.652, 14.775], [-3.908, 1.358, 15.055], [-0.763, 3.913, 15.085], [-4.544, 5.362, 15.078], [-1.568, 1.712, 15.209], [-2.24, 5.758, 15.214], [-5.407, 3.162, 15.207], [-4.608, -0.899, 15.276], [-6.143, 0.903, 17.202], [-3.068, 3.541, 17.197], [-5.391, -3.12, 17.214], [-2.293, -0.444, 17.205], [-5.375, 3.11, 19.297], [-3.844, 1.327, 19.324], [-2.298, 5.77, 19.263], [-6.92, -1.34, 19.3], [-4.608, -0.891, 19.288], [-4.604, 5.327, 19.303], [-1.539, 1.775, 19.304], [-7.686, 2.66, 19.309], [-6.132, 0.876, 21.393], [-3.077, 3.541, 21.394], [-5.378, -3.098, 21.391], [-2.317, -0.451, 21.398]]}}, {"contact_face": "(10-11)", "contact_strains_percent": [-1.8, -3.0], "area_angstrom2": 65.6, "formula": "C72Ga24Si74Y15", "electron_barrier_eV": 0.9, "hole_barrier_eV": 2.01, "interface_energy_J_per_m2": 1.68, "rough_electron_barrier_at_the_opposite_face_eV": 1.64, "k_mesh": [4, 4, 1], "largest_force_eV_per_angstrom": 0.071, "relaxation_settled": true, "thickest_mixed_layer_angstrom": 0.0, "contact_atoms": 39, "contact_atoms_over_3.6_angstrom_from_the_semiconductors": 25, "structure_from_the_learned_potential": {"lattice_angstrom": [[-1.538, 7.993, 0.0], [-7.692, -2.664, 0.0], [2.781, -2.315, 35.979]], "species": ["Ga", "Ga", "Ga", "Y", "Y", "Y", "Ga", "Ga", "Ga", "Ga", "Ga", "Y", "Y", "Y", "Ga", "C", "C", "C", "C", "C", "C", "C", "C", "Si", "Si", "Si", "Si", "Si", "Si", "Si", "Si", "C", "C", "C", "C", "C", "C", "C", "C", "Si", "Si", "Si", "Si", "Si", "Si", "Si", "Si", "C", "C", "C", "C", "C", "C", "C", "C", "Si", "Si", "Si", "Si", "Si", "Si", "Si", "Si", "C", "C", "C", "C", "C", "C", "C", "C", "Si", "Si", "Si", "Si", "Si", "Si", "Si", "Si", "C", "C", "C", "C", "C", "C", "C", "C", "Si", "Si", "Si", "Si", "Si", "Si", "Si", "Si", "C", "C", "C", "C", "C", "C", "C", "C", "Si", "Si", "Si", "Si", "Si", "Si", "Si", "Si", "C", "C", "C", "C", "C", "C", "C", "C", "Si", "Si", "Si", "Si", "Si", "Si", "Si", "Si", "C", "C", "C", "C", "C", "C", "C", "C", "Si", "Si", "Si", "Si", "Si", "Si", "Si", "Si", "C", "C", "C", "C", "C", "C", "C", "C", "Si", "Si", "Si", "Si", "Si", "Si", "Si", "Si", "Si", "Si", "Y", "Y", "Ga", "Ga", "Y", "Ga", "Ga", "Ga", "Ga", "Y", "Y", "Y", "Ga", "Ga", "Ga", "Ga", "Ga", "Ga", "Y", "Y", "Y", "Ga", "Ga", "Ga"], "cartesian_positions_angstrom": [[-1.489, 2.209, -15.415], [-4.964, 6.496, -15.364], [-7.1, 3.015, -15.34], [-1.805, 7.384, -15.07], [-4.116, 3.443, -14.978], [-6.096, 0.047, -14.952], [-1.408, 4.492, -14.461], [-2.961, 0.579, -14.215], [-6.466, 5.093, -14.044], [-6.292, -1.501, -12.427], [-4.805, 0.811, -12.412], [-3.466, 6.271, -12.37], [-1.595, 2.367, -12.23], [-7.517, 2.771, -12.21], [-4.666, 3.414, -12.104], [-1.547, 6.232, -10.48], [-7.737, 0.914, -10.472], [-3.129, 3.529, -10.417], [-6.139, -1.754, -10.407], [-6.104, 3.537, -10.385], [-1.54, 0.895, -10.37], [-4.614, 0.858, -10.364], [-4.566, 6.213, -10.32], [-1.58, 4.466, -9.816], [-7.7, 4.48, -9.819], [-4.575, -0.914, -9.807], [-7.679, -0.87, -9.789], [-6.156, 1.729, -9.764], [-3.101, 1.741, -9.745], [-3.045, 7.149, -9.717], [-4.612, 4.472, -9.7], [-7.689, 4.439, -7.906], [-1.554, 4.441, -7.901], [-7.688, -0.878, -7.881], [-4.615, -0.893, -7.88], [-6.164, 1.769, -7.874], [-3.085, 1.775, -7.856], [-3.062, 7.106, -7.835], [-4.613, 4.435, -7.83], [-7.702, 2.663, -7.263], [-1.54, 2.666, -7.253], [-6.149, -0.006, -7.243], [-7.681, -2.655, -7.242], [-6.158, 5.332, -7.239], [-3.082, -0.006, -7.235], [-4.624, 2.657, -7.228], [-3.073, 5.327, -7.225], [-6.153, -0.0, -5.345], [-7.697, 2.666, -5.357], [-3.078, -0.003, -5.34], [-4.62, 2.66, -5.336], [-6.158, 5.328, -5.343], [0.006, 0.003, -5.345], [-1.539, 2.665, -5.35], [-3.076, 5.327, -5.335], [-7.691, -0.886, -4.722], [-1.538, 4.439, -4.722], [-4.617, -0.888, -4.719], [-6.158, 1.775, -4.722], [-7.692, 4.44, -4.722], [-3.074, 7.106, -4.721], [-3.077, 1.775, -4.722], [-4.617, 4.439, -4.72], [-7.692, -0.888, -2.831], [-1.538, 4.441, -2.831], [-4.615, -0.888, -2.831], [-6.153, 1.776, -2.831], [-7.692, 4.441, -2.831], [-3.077, 7.105, -2.831], [-3.077, 1.776, -2.831], [-4.615, 4.441, -2.831], [-1.538, 0.888, -2.204], [-3.077, 3.553, -2.204], [-6.153, -1.776, -2.204], [-7.692, 0.888, -2.204], [-1.538, 6.217, -2.204], [-4.615, 6.217, -2.204], [-4.615, 0.888, -2.204], [-6.153, 3.553, -2.204], [-1.538, 0.888, -0.317], [-3.077, 3.553, -0.317], [-6.153, -1.776, -0.317], [-7.692, 0.888, -0.317], [-1.538, 6.217, -0.317], [-4.615, 6.217, -0.317], [-4.615, 0.888, -0.317], [-6.153, 3.553, -0.317], [-6.153, 0.0, 0.314], [-7.692, 2.664, 0.314], [-3.077, 0.0, 0.314], [-4.615, 2.664, 0.314], [-6.153, 5.329, 0.314], [0.0, 0.0, 0.314], [-1.538, 2.664, 0.314], [-3.077, 5.329, 0.314], [-6.153, 0.0, 2.206], [-7.692, 2.664, 2.206], [-3.077, 0.0, 2.206], [-4.615, 2.664, 2.206], [-6.153, 5.329, 2.206], [0.0, 0.0, 2.206], [-1.538, 2.664, 2.206], [-3.077, 5.329, 2.206], [-1.538, 0.888, 2.831], [-3.077, 3.553, 2.831], [-6.153, -1.776, 2.831], [-7.692, 0.888, 2.831], [-1.538, 6.217, 2.831], [-4.615, 6.217, 2.831], [-4.615, 0.888, 2.831], [-6.153, 3.553, 2.831], [-1.536, 0.88, 4.73], [-3.076, 3.548, 4.722], [-6.149, -1.774, 4.721], [-7.698, 0.886, 4.726], [-1.541, 6.22, 4.729], [-4.607, 6.22, 4.73], [-4.619, 0.891, 4.711], [-6.154, 3.56, 4.726], [-7.689, -0.895, 5.346], [-1.546, 4.444, 5.346], [-4.609, -0.879, 5.338], [-6.157, 1.779, 5.333], [-7.697, 4.447, 5.346], [-3.072, 7.103, 5.375], [-3.081, 1.767, 5.338], [-4.607, 4.443, 5.346], [-6.158, 1.782, 7.218], [-4.604, -0.868, 7.224], [-3.086, 1.759, 7.223], [-7.697, 4.454, 7.243], [-1.552, 4.443, 7.243], [-7.69, -0.898, 7.246], [-4.603, 4.447, 7.245], [-3.068, 7.104, 7.308], [-6.149, 5.354, 7.818], [-1.556, 2.651, 7.819], [-6.147, 0.008, 7.842], [-7.695, 2.668, 7.838], [-4.615, 2.658, 7.842], [-9.221, 5.334, 7.922], [-3.075, 5.324, 7.922], [-3.076, 0.001, 7.912], [-6.147, 5.38, 9.679], [-1.578, 2.634, 9.68], [-7.701, 2.672, 9.726], [-6.148, 0.013, 9.731], [-4.622, 2.655, 9.73], [-3.063, -0.008, 9.841], [-9.202, 5.335, 9.915], [-3.068, 5.303, 9.914], [-7.708, -0.802, 10.339], [-4.7, 4.413, 10.339], [-6.176, 1.79, 10.367], [-1.477, 4.368, 10.363], [-7.597, 4.426, 10.367], [-4.631, -0.876, 10.445], [-3.096, 1.785, 10.447], [-3.073, 7.106, 10.584], [-0.686, 3.358, 12.435], [-6.324, 4.248, 12.442], [-3.304, 5.023, 12.878], [-7.534, -2.303, 12.887], [-4.27, -1.348, 13.008], [-2.507, 1.719, 13.0], [-5.494, 1.391, 13.095], [-7.948, 2.813, 13.551], [-5.823, -0.804, 15.004], [-3.756, 2.797, 14.971], [-1.787, 6.362, 15.136], [-2.821, -0.129, 15.475], [-0.806, 3.32, 15.508], [-6.363, 4.364, 15.501], [-5.429, 1.387, 16.08], [-7.447, -2.19, 16.132], [-3.353, 4.865, 16.134], [-1.227, 1.284, 17.834], [-6.881, 2.227, 17.793], [-4.858, 5.786, 17.742], [-5.896, -0.684, 18.31], [-3.841, 2.832, 18.378], [-1.842, 6.328, 18.401], [-0.799, 3.432, 18.808], [-6.488, 4.394, 18.782], [-2.92, -0.117, 18.813]]}, "structure_relaxed_in_r2scan": {"lattice_angstrom": [[-1.538, 7.993, 0.0], [-7.692, -2.664, 0.0], [2.798, -2.388, 35.937]], "species": ["Ga", "Ga", "Ga", "Y", "Y", "Y", "Ga", "Ga", "Ga", "Ga", "Ga", "Y", "Y", "Y", "Ga", "C", "C", "C", "C", "C", "C", "C", "C", "Si", "Si", "Si", "Si", "Si", "Si", "Si", "Si", "C", "C", "C", "C", "C", "C", "C", "C", "Si", "Si", "Si", "Si", "Si", "Si", "Si", "Si", "C", "C", "C", "C", "C", "C", "C", "C", "Si", "Si", "Si", "Si", "Si", "Si", "Si", "Si", "C", "C", "C", "C", "C", "C", "C", "C", "Si", "Si", "Si", "Si", "Si", "Si", "Si", "Si", "C", "C", "C", "C", "C", "C", "C", "C", "Si", "Si", "Si", "Si", "Si", "Si", "Si", "Si", "C", "C", "C", "C", "C", "C", "C", "C", "Si", "Si", "Si", "Si", "Si", "Si", "Si", "Si", "C", "C", "C", "C", "C", "C", "C", "C", "Si", "Si", "Si", "Si", "Si", "Si", "Si", "Si", "C", "C", "C", "C", "C", "C", "C", "C", "Si", "Si", "Si", "Si", "Si", "Si", "Si", "Si", "C", "C", "C", "C", "C", "C", "C", "C", "Si", "Si", "Si", "Si", "Si", "Si", "Si", "Si", "Si", "Si", "Y", "Y", "Ga", "Ga", "Y", "Ga", "Ga", "Ga", "Ga", "Y", "Y", "Y", "Ga", "Ga", "Ga", "Ga", "Ga", "Ga", "Y", "Y", "Y", "Ga", "Ga", "Ga"], "cartesian_positions_angstrom": [[-1.466, 2.257, -15.389], [-4.918, 6.542, -15.346], [-7.075, 3.027, -15.296], [-1.854, 7.391, -15.117], [-4.121, 3.537, -14.974], [-6.097, 0.078, -14.949], [-1.393, 4.534, -14.479], [-2.981, 0.66, -14.237], [-6.515, 5.164, -14.121], [-6.278, -1.434, -12.43], [-4.785, 0.87, -12.424], [-3.503, 6.405, -12.363], [-1.609, 2.424, -12.175], [-7.513, 2.792, -12.161], [-4.624, 3.531, -12.089], [-1.548, 6.237, -10.483], [-7.735, 0.924, -10.463], [-3.116, 3.527, -10.397], [-6.139, -1.744, -10.418], [-6.093, 3.552, -10.39], [-1.539, 0.887, -10.377], [-4.61, 0.868, -10.376], [-4.57, 6.212, -10.317], [-1.575, 4.474, -9.803], [-7.7, 4.495, -9.821], [-4.579, -0.904, -9.804], [-7.675, -0.871, -9.79], [-6.145, 1.74, -9.768], [-3.099, 1.74, -9.74], [-3.04, 7.145, -9.709], [-4.596, 4.474, -9.69], [-7.687, 4.442, -7.906], [-1.556, 4.444, -7.89], [-7.688, -0.878, -7.883], [-4.615, -0.886, -7.878], [-6.158, 1.774, -7.876], [-3.08, 1.773, -7.853], [-3.058, 7.107, -7.835], [-4.613, 4.437, -7.826], [-7.7, 2.665, -7.263], [-1.538, 2.669, -7.249], [-6.15, -0.001, -7.245], [-7.679, -2.654, -7.242], [-6.156, 5.337, -7.244], [-3.078, -0.006, -7.235], [-4.618, 2.659, -7.23], [-3.074, 5.33, -7.221], [-6.153, 0.003, -5.345], [-7.694, 2.668, -5.357], [-3.076, -0.004, -5.34], [-4.618, 2.66, -5.339], [-6.156, 5.328, -5.346], [0.007, 0.004, -5.344], [-1.538, 2.666, -5.347], [-3.075, 5.327, -5.333], [-7.689, -0.885, -4.723], [-1.536, 4.442, -4.722], [-4.617, -0.888, -4.721], [-6.156, 1.778, -4.723], [-7.691, 4.442, -4.722], [-3.073, 7.106, -4.721], [-3.077, 1.774, -4.722], [-4.617, 4.439, -4.72], [-7.692, -0.888, -2.831], [-1.538, 4.441, -2.831], [-4.615, -0.888, -2.831], [-6.153, 1.776, -2.831], [-7.692, 4.441, -2.831], [-3.077, 7.105, -2.831], [-3.077, 1.776, -2.831], [-4.615, 4.441, -2.831], [-1.538, 0.888, -2.204], [-3.077, 3.553, -2.204], [-6.153, -1.776, -2.204], [-7.692, 0.888, -2.204], [-1.538, 6.217, -2.204], [-4.615, 6.217, -2.204], [-4.615, 0.888, -2.204], [-6.153, 3.553, -2.204], [-1.538, 0.888, -0.317], [-3.077, 3.553, -0.317], [-6.153, -1.776, -0.317], [-7.692, 0.888, -0.317], [-1.538, 6.217, -0.317], [-4.615, 6.217, -0.317], [-4.615, 0.888, -0.317], [-6.153, 3.553, -0.317], [-6.153, 0.0, 0.314], [-7.692, 2.664, 0.314], [-3.077, 0.0, 0.314], [-4.615, 2.664, 0.314], [-6.153, 5.329, 0.314], [0.0, 0.0, 0.314], [-1.538, 2.664, 0.314], [-3.077, 5.329, 0.314], [-6.153, 0.0, 2.206], [-7.692, 2.664, 2.206], [-3.077, 0.0, 2.206], [-4.615, 2.664, 2.206], [-6.153, 5.329, 2.206], [0.0, 0.0, 2.206], [-1.538, 2.664, 2.206], [-3.077, 5.329, 2.206], [-1.538, 0.888, 2.831], [-3.077, 3.553, 2.831], [-6.153, -1.776, 2.831], [-7.692, 0.888, 2.831], [-1.538, 6.217, 2.831], [-4.615, 6.217, 2.831], [-4.615, 0.888, 2.831], [-6.153, 3.553, 2.831], [-1.537, 0.88, 4.729], [-3.078, 3.55, 4.72], [-6.152, -1.774, 4.719], [-7.698, 0.888, 4.724], [-1.54, 6.218, 4.725], [-4.609, 6.22, 4.728], [-4.618, 0.89, 4.709], [-6.155, 3.559, 4.724], [-7.691, -0.894, 5.345], [-1.547, 4.444, 5.344], [-4.611, -0.88, 5.335], [-6.156, 1.779, 5.334], [-7.697, 4.446, 5.344], [-3.071, 7.101, 5.371], [-3.081, 1.767, 5.335], [-4.609, 4.443, 5.346], [-6.156, 1.779, 7.216], [-4.604, -0.874, 7.216], [-3.082, 1.757, 7.217], [-7.696, 4.449, 7.237], [-1.549, 4.443, 7.238], [-7.692, -0.899, 7.239], [-4.606, 4.445, 7.24], [-3.065, 7.1, 7.306], [-6.152, 5.35, 7.821], [-1.556, 2.654, 7.82], [-6.145, 0.002, 7.837], [-7.694, 2.666, 7.839], [-4.611, 2.656, 7.838], [-9.216, 5.333, 7.921], [-3.075, 5.318, 7.92], [-3.076, -0.002, 7.91], [-6.156, 5.37, 9.678], [-1.575, 2.646, 9.677], [-7.7, 2.67, 9.716], [-6.149, 0.005, 9.719], [-4.616, 2.659, 9.72], [-3.076, -0.002, 9.829], [-9.205, 5.343, 9.913], [-3.076, 5.302, 9.913], [-7.71, -0.789, 10.333], [-4.71, 4.409, 10.333], [-6.172, 1.788, 10.364], [-1.475, 4.378, 10.379], [-7.604, 4.417, 10.381], [-4.633, -0.886, 10.441], [-3.086, 1.788, 10.439], [-3.087, 7.113, 10.594], [-0.596, 3.264, 12.465], [-6.2, 4.202, 12.464], [-3.281, 4.978, 12.822], [-7.495, -2.315, 12.829], [-4.277, -1.398, 12.981], [-2.474, 1.735, 12.969], [-5.45, 1.358, 13.032], [-8.002, 2.84, 13.409], [-5.795, -0.832, 15.003], [-3.723, 2.768, 14.97], [-1.746, 6.325, 15.115], [-2.846, -0.133, 15.496], [-0.798, 3.338, 15.433], [-6.372, 4.345, 15.435], [-5.513, 1.424, 15.962], [-7.521, -2.171, 16.011], [-3.403, 4.89, 16.038], [-1.205, 1.261, 17.804], [-6.826, 2.187, 17.812], [-4.796, 5.734, 17.774], [-5.906, -0.706, 18.219], [-3.851, 2.801, 18.291], [-1.835, 6.34, 18.347], [-0.877, 3.465, 18.662], [-6.526, 4.402, 18.704], [-2.961, -0.098, 18.722]]}}, {"contact_face": "(11-20)", "contact_strains_percent": [-1.6, -2.5], "area_angstrom2": 57.4, "formula": "C63Ga26Si65Y14", "electron_barrier_eV": 1.34, "hole_barrier_eV": 1.57, "interface_energy_J_per_m2": 1.89, "rough_electron_barrier_at_the_opposite_face_eV": 2.24, "k_mesh": [4, 4, 1], "largest_force_eV_per_angstrom": 0.091, "relaxation_settled": true, "thickest_mixed_layer_angstrom": 0.2, "contact_atoms": 40, "contact_atoms_over_3.6_angstrom_from_the_semiconductors": 27, "structure_from_the_learned_potential": {"lattice_angstrom": [[-1.538, 7.993, 0.0], [-6.153, -5.329, 0.0], [1.05, -2.353, 38.083]], "species": ["Y", "Y", "Ga", "Ga", "Ga", "Ga", "Ga", "Y", "Si", "Ga", "Y", "C", "C", "C", "C", "C", "C", "C", "Si", "Si", "Si", "Si", "Si", "Si", "Si", "C", "C", "C", "C", "C", "C", "C", "Si", "Si", "Si", "Si", "Si", "Si", "Si", "C", "C", "C", "C", "C", "C", "C", "Si", "Si", "Si", "Si", "Si", "Si", "Si", "C", "C", "C", "C", "C", "C", "C", "Si", "Si", "Si", "Si", "Si", "Si", "Si", "C", "C", "C", "C", "C", "C", "C", "Si", "Si", "Si", "Si", "Si", "Si", "Si", "C", "C", "C", "C", "C", "C", "C", "Si", "Si", "Si", "Si", "Si", "Si", "Si", "C", "C", "C", "C", "C", "C", "C", "Si", "Si", "Si", "Si", "Si", "Si", "Si", "C", "C", "C", "C", "C", "C", "C", "Si", "Si", "Si", "Si", "Si", "Si", "Si", "C", "C", "C", "C", "C", "C", "C", "Si", "Si", "Si", "Si", "Si", "Si", "Si", "Si", "Ga", "Ga", "Ga", "Ga", "Y", "Y", "Ga", "Ga", "Ga", "Y", "Ga", "Y", "Y", "Y", "Ga", "Ga", "Ga", "Ga", "Y", "Y", "Ga", "Ga", "Ga", "Ga", "Y", "Y", "Ga", "Ga", "Ga", "Ga"], "cartesian_positions_angstrom": [[-4.164, 4.039, -14.74], [-3.34, 0.029, -14.66], [-6.054, 1.616, -14.309], [-2.362, 6.456, -14.315], [-5.152, -2.41, -14.256], [-1.475, 2.529, -14.197], [-2.997, -2.178, -12.414], [-6.682, -0.531, -12.349], [-4.375, 1.235, -12.343], [-3.283, 3.391, -12.221], [-6.142, -4.853, -12.194], [-4.638, 0.903, -10.456], [-1.52, 6.221, -10.463], [-3.075, -1.807, -10.425], [-1.503, 0.877, -10.378], [-6.2, 3.569, -10.36], [-6.185, -1.757, -10.358], [-3.063, 3.538, -10.28], [-4.622, -0.914, -9.84], [-1.527, -0.902, -9.834], [-3.021, 1.742, -9.79], [-4.662, 4.413, -9.78], [-6.174, 1.803, -9.793], [-6.17, -3.502, -9.714], [-1.552, 4.463, -9.709], [-4.606, -0.881, -7.909], [-1.537, -0.901, -7.896], [-3.083, 1.764, -7.875], [-6.152, 1.77, -7.881], [-4.621, 4.441, -7.867], [-1.542, 4.452, -7.83], [-6.16, -3.543, -7.824], [-3.07, -0.008, -7.26], [-4.618, 2.662, -7.251], [-1.543, 7.986, -7.254], [-6.142, 0.001, -7.249], [-4.613, -2.656, -7.243], [-3.089, 5.334, -7.238], [-1.551, 2.663, -7.228], [-4.615, -2.659, -5.342], [-6.148, -0.002, -5.346], [-3.076, -0.003, -5.352], [-4.618, 2.663, -5.346], [-0.002, -0.005, -5.348], [-1.546, 2.664, -5.334], [-3.081, 5.331, -5.338], [-6.155, -3.554, -4.729], [-1.539, 4.443, -4.726], [-4.612, -0.887, -4.724], [-6.154, 1.775, -4.727], [-1.54, -0.888, -4.725], [-3.081, 1.773, -4.725], [-4.617, 4.44, -4.725], [-6.153, -3.553, -2.831], [-1.538, 4.441, -2.831], [-4.615, -0.888, -2.831], [-6.153, 1.776, -2.831], [-1.538, -0.888, -2.831], [-3.077, 1.776, -2.831], [-4.615, 4.441, -2.831], [-1.538, 0.888, -2.204], [-3.077, 3.553, -2.204], [-6.153, -1.776, -2.204], [-1.538, 6.217, -2.204], [-3.077, -1.776, -2.204], [-4.615, 0.888, -2.204], [-6.153, 3.553, -2.204], [-1.538, 0.888, -0.317], [-3.077, 3.553, -0.317], [-6.153, -1.776, -0.317], [-1.538, 6.217, -0.317], [-3.077, -1.776, -0.317], [-4.615, 0.888, -0.317], [-6.153, 3.553, -0.317], [-4.615, -2.664, 0.314], [-6.153, 0.0, 0.314], [-3.077, 0.0, 0.314], [-4.615, 2.664, 0.314], [0.0, 0.0, 0.314], [-1.538, 2.664, 0.314], [-3.077, 5.329, 0.314], [-4.615, -2.664, 2.206], [-6.153, 0.0, 2.206], [-3.077, 0.0, 2.206], [-4.615, 2.664, 2.206], [0.0, 0.0, 2.206], [-1.538, 2.664, 2.206], [-3.077, 5.329, 2.206], [-1.538, 0.888, 2.831], [-3.077, 3.553, 2.831], [-6.153, -1.776, 2.831], [-1.538, 6.217, 2.831], [-3.077, -1.776, 2.831], [-4.615, 0.888, 2.831], [-6.153, 3.553, 2.831], [-1.536, 0.886, 4.721], [-3.075, 3.555, 4.725], [-6.156, -1.772, 4.723], [-1.54, 6.217, 4.72], [-3.08, -1.774, 4.723], [-4.614, 0.888, 4.72], [-6.151, 3.553, 4.723], [-6.152, -3.55, 5.343], [-1.539, 4.446, 5.353], [-4.62, -0.886, 5.349], [-6.154, 1.772, 5.343], [-1.54, -0.891, 5.347], [-3.074, 1.775, 5.343], [-4.614, 4.445, 5.348], [-6.149, -3.546, 7.231], [-3.072, 1.774, 7.231], [-6.157, 1.767, 7.233], [-1.539, -0.894, 7.241], [-4.612, 4.449, 7.243], [-4.622, -0.884, 7.247], [-1.541, 4.451, 7.256], [-4.62, 2.664, 7.838], [-7.689, 2.67, 7.852], [-1.533, 2.67, 7.857], [-3.076, -0.008, 7.858], [-4.616, -2.66, 7.87], [-6.155, 0.001, 7.892], [-3.079, 5.331, 7.894], [-4.626, 2.656, 9.71], [-6.145, -5.311, 9.726], [-1.538, 2.671, 9.746], [-3.072, -0.017, 9.759], [-4.618, -2.656, 9.775], [-3.088, 5.331, 9.842], [-6.158, -0.006, 9.837], [-3.085, 1.775, 10.315], [-4.65, 4.403, 10.385], [-6.156, 1.814, 10.418], [-1.502, -0.85, 10.405], [-6.162, -3.551, 10.422], [-4.596, -0.893, 10.436], [-1.55, 4.416, 10.449], [-3.096, 1.725, 12.606], [-4.725, 3.893, 12.838], [-1.441, -0.42, 12.86], [-3.87, -0.852, 12.956], [-2.275, 4.226, 12.959], [-6.277, 1.019, 13.259], [-6.019, -3.003, 13.332], [-5.73, 3.316, 15.113], [-0.404, 0.029, 15.127], [-4.965, -0.784, 15.212], [-3.851, 5.684, 15.227], [-1.202, 4.167, 15.213], [-3.071, 1.671, 15.372], [-5.838, -2.994, 17.264], [-6.463, 1.036, 17.264], [-4.656, 3.527, 17.295], [-3.833, -0.623, 17.338], [-2.323, 4.002, 17.334], [-1.493, -0.166, 17.309], [-3.07, 1.688, 19.385], [-3.846, 5.684, 19.48], [-0.398, 0.118, 19.43], [-1.151, 4.142, 19.412], [-5.769, 3.248, 19.408], [-4.983, -0.75, 19.439], [-6.536, 1.034, 21.608], [-5.766, -2.974, 21.555], [-3.866, -0.575, 21.567], [-4.668, 3.462, 21.532], [-1.466, -0.061, 21.596], [-2.267, 3.918, 21.514]]}, "structure_relaxed_in_r2scan": {"lattice_angstrom": [[-1.538, 7.993, 0.0], [-6.153, -5.329, 0.0], [1.051, -2.359, 38.092]], "species": ["Y", "Y", "Ga", "Ga", "Ga", "Ga", "Ga", "Y", "Si", "Ga", "Y", "C", "C", "C", "C", "C", "C", "C", "Si", "Si", "Si", "Si", "Si", "Si", "Si", "C", "C", "C", "C", "C", "C", "C", "Si", "Si", "Si", "Si", "Si", "Si", "Si", "C", "C", "C", "C", "C", "C", "C", "Si", "Si", "Si", "Si", "Si", "Si", "Si", "C", "C", "C", "C", "C", "C", "C", "Si", "Si", "Si", "Si", "Si", "Si", "Si", "C", "C", "C", "C", "C", "C", "C", "Si", "Si", "Si", "Si", "Si", "Si", "Si", "C", "C", "C", "C", "C", "C", "C", "Si", "Si", "Si", "Si", "Si", "Si", "Si", "C", "C", "C", "C", "C", "C", "C", "Si", "Si", "Si", "Si", "Si", "Si", "Si", "C", "C", "C", "C", "C", "C", "C", "Si", "Si", "Si", "Si", "Si", "Si", "Si", "C", "C", "C", "C", "C", "C", "C", "Si", "Si", "Si", "Si", "Si", "Si", "Si", "Si", "Ga", "Ga", "Ga", "Ga", "Y", "Y", "Ga", "Ga", "Ga", "Y", "Ga", "Y", "Y", "Y", "Ga", "Ga", "Ga", "Ga", "Y", "Y", "Ga", "Ga", "Ga", "Ga", "Y", "Y", "Ga", "Ga", "Ga", "Ga"], "cartesian_positions_angstrom": [[-4.19, 4.052, -14.749], [-3.31, 0.041, -14.651], [-6.049, 1.658, -14.29], [-2.335, 6.396, -14.329], [-5.169, -2.377, -14.282], [-1.466, 2.489, -14.178], [-3.059, -2.183, -12.405], [-6.665, -0.523, -12.285], [-4.339, 1.197, -12.322], [-3.29, 3.419, -12.235], [-6.15, -4.896, -12.137], [-4.634, 0.908, -10.455], [-1.522, 6.226, -10.469], [-3.079, -1.803, -10.424], [-1.512, 0.882, -10.368], [-6.192, 3.572, -10.356], [-6.18, -1.765, -10.354], [-3.063, 3.538, -10.292], [-4.62, -0.915, -9.822], [-1.535, -0.902, -9.82], [-3.021, 1.75, -9.772], [-4.655, 4.419, -9.77], [-6.169, 1.804, -9.778], [-6.169, -3.5, -9.706], [-1.555, 4.458, -9.704], [-4.605, -0.88, -7.903], [-1.538, -0.901, -7.894], [-3.084, 1.767, -7.872], [-6.152, 1.771, -7.877], [-4.618, 4.444, -7.869], [-1.54, 4.454, -7.836], [-6.159, -3.546, -7.828], [-3.069, -0.006, -7.254], [-4.617, 2.664, -7.248], [-1.543, 7.986, -7.248], [-6.14, 0.003, -7.243], [-4.612, -2.657, -7.24], [-3.087, 5.335, -7.234], [-1.548, 2.663, -7.228], [-4.613, -2.659, -5.343], [-6.148, -0.001, -5.345], [-3.074, -0.002, -5.35], [-4.617, 2.665, -5.348], [-0.002, -0.004, -5.347], [-1.545, 2.666, -5.337], [-3.079, 5.33, -5.339], [-6.154, -3.552, -4.726], [-1.539, 4.443, -4.722], [-4.612, -0.886, -4.721], [-6.153, 1.776, -4.724], [-1.539, -0.889, -4.722], [-3.081, 1.775, -4.723], [-4.615, 4.441, -4.722], [-6.153, -3.553, -2.831], [-1.538, 4.441, -2.831], [-4.615, -0.888, -2.831], [-6.153, 1.776, -2.831], [-1.538, -0.888, -2.831], [-3.077, 1.776, -2.831], [-4.615, 4.441, -2.831], [-1.538, 0.888, -2.204], [-3.077, 3.553, -2.204], [-6.153, -1.776, -2.204], [-1.538, 6.217, -2.204], [-3.077, -1.776, -2.204], [-4.615, 0.888, -2.204], [-6.153, 3.553, -2.204], [-1.538, 0.888, -0.317], [-3.077, 3.553, -0.317], [-6.153, -1.776, -0.317], [-1.538, 6.217, -0.317], [-3.077, -1.776, -0.317], [-4.615, 0.888, -0.317], [-6.153, 3.553, -0.317], [-4.615, -2.664, 0.314], [-6.153, 0.0, 0.314], [-3.077, 0.0, 0.314], [-4.615, 2.664, 0.314], [0.0, 0.0, 0.314], [-1.538, 2.664, 0.314], [-3.077, 5.329, 0.314], [-4.615, -2.664, 2.206], [-6.153, 0.0, 2.206], [-3.077, 0.0, 2.206], [-4.615, 2.664, 2.206], [0.0, 0.0, 2.206], [-1.538, 2.664, 2.206], [-3.077, 5.329, 2.206], [-1.538, 0.888, 2.831], [-3.077, 3.553, 2.831], [-6.153, -1.776, 2.831], [-1.538, 6.217, 2.831], [-3.077, -1.776, 2.831], [-4.615, 0.888, 2.831], [-6.153, 3.553, 2.831], [-1.535, 0.886, 4.723], [-3.076, 3.554, 4.727], [-6.156, -1.774, 4.725], [-1.54, 6.217, 4.721], [-3.079, -1.774, 4.724], [-4.615, 0.888, 4.721], [-6.151, 3.551, 4.726], [-6.15, -3.551, 5.343], [-1.539, 4.446, 5.349], [-4.619, -0.886, 5.346], [-6.154, 1.771, 5.343], [-1.538, -0.891, 5.345], [-3.074, 1.773, 5.34], [-4.614, 4.445, 5.346], [-6.149, -3.548, 7.232], [-3.073, 1.771, 7.23], [-6.155, 1.767, 7.236], [-1.536, -0.894, 7.242], [-4.615, 4.447, 7.242], [-4.621, -0.886, 7.246], [-1.541, 4.448, 7.253], [-4.62, 2.664, 7.842], [-7.685, 2.669, 7.86], [-1.533, 2.668, 7.856], [-3.075, -0.01, 7.853], [-4.618, -2.661, 7.873], [-6.156, -0.002, 7.891], [-3.08, 5.329, 7.885], [-4.62, 2.661, 9.714], [-6.137, -5.321, 9.732], [-1.541, 2.664, 9.743], [-3.066, -0.018, 9.758], [-4.619, -2.664, 9.787], [-3.085, 5.331, 9.84], [-6.153, -0.014, 9.838], [-3.084, 1.777, 10.292], [-4.648, 4.407, 10.384], [-6.148, 1.816, 10.457], [-1.489, -0.856, 10.384], [-6.174, -3.575, 10.463], [-4.594, -0.899, 10.415], [-1.55, 4.407, 10.426], [-3.112, 1.715, 12.582], [-4.713, 3.84, 12.819], [-1.46, -0.411, 12.836], [-3.889, -0.774, 12.962], [-2.266, 4.173, 12.969], [-6.317, 1.022, 13.222], [-5.976, -2.979, 13.292], [-5.736, 3.324, 15.116], [-0.408, 0.044, 15.117], [-4.963, -0.733, 15.226], [-3.85, 5.689, 15.284], [-1.189, 4.136, 15.22], [-3.064, 1.679, 15.345], [-5.79, -2.98, 17.278], [-6.528, 1.024, 17.309], [-4.649, 3.449, 17.305], [-3.829, -0.615, 17.347], [-2.329, 4.018, 17.332], [-1.506, -0.074, 17.32], [-3.058, 1.694, 19.445], [-3.858, 5.68, 19.464], [-0.388, 0.062, 19.444], [-1.13, 4.061, 19.415], [-5.778, 3.273, 19.415], [-4.997, -0.672, 19.447], [-6.525, 1.038, 21.611], [-5.769, -2.979, 21.544], [-3.862, -0.626, 21.58], [-4.659, 3.444, 21.525], [-1.471, -0.027, 21.602], [-2.264, 3.968, 21.518]]}}], "notes_on_the_results": {"notes": ["the search could add or remove atoms at the chemical potentials given, as if from a reservoir, and the interface energy includes what that gained; had the two crystals been their only source, with pure elements left over, the same cells would give 2.16 J/m², or less if those elements reacted in turn"]}, "run_times": ["structure search with the learned potential PET-MAD, 3 runs (167 to 185 atoms): 718 to 929 s each on 16 vCPUs (AMD EPYC).", "r²SCAN relaxation in our DFT code, 3 runs (167 to 185 atoms): 131 to 285 s each on 16 vCPUs (AMD EPYC).", "r²SCAN single point in our DFT code (167 atoms): 321 s on 16 vCPUs (AMD EPYC).", "r²SCAN single point in our DFT code, 2 runs (168 to 185 atoms): 133 to 280 s each on 16 vCPUs (AMD EPYC, Intel Xeon)."]}